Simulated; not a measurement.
{"formula": "Cu2SeF", "space_group": "C2/m", "property": "electric field gradients and quadrupole couplings", "method": {"name": "r²SCAN", "program": "dft", "known_error": "In our tests on 74 crystals, 83 quadrupole couplings of various elements lay typically 10% from the measured ones, and within 25% four times in five, though small ones can be far off."}, "notes": ["The gradients are for atoms at rest. Vzz is the tensor's principal value of largest size. A coupling is the size of eQVzz/h, for the isotope's tabulated quadrupole moment Q (Stone, IAEA, INDC(NDS)-0833, 2021). A site's number counts its element's sites in the structure's order."], "caution": "Some of these results are doubtful; see the notes after them.", "structure": {"cell": {"a": 12.494, "b": 4.096, "c": 5.086, "beta": 113.21}, "sites": [["Cu", "4i", 0.1254, 0, 0.377], ["Cu", "4i", 0.3094, 0, 0.0201], ["Se", "4i", 0.095, 0, 0.8419], ["F", "4i", 0.3286, 0, 0.5885]], "relaxed_in": "r²SCAN", "starting_structure": "a calculated one from the Alexandria database"}, "values": {"sites": {"Cu1": {"Vzz_1e21_V_per_m2": 7.53, "asymmetry": 0.81, "Vzz_axis": "along c", "isotope": "63Cu", "quadrupole_coupling_size_MHz": 40.0, "highest_NQR_line_MHz": 22.1}, "Cu2": {"Vzz_1e21_V_per_m2": 3.63, "asymmetry": 0.66, "Vzz_axis": "towards a neighbouring Se", "isotope": "63Cu", "quadrupole_coupling_size_MHz": 19.3, "highest_NQR_line_MHz": 10.3}, "Se": {"Vzz_1e21_V_per_m2": 7.55, "asymmetry": 0.31}, "F": {"Vzz_1e21_V_per_m2": 5.9, "asymmetry": 0.25}}}, "ground_state": {"method": "r²SCAN", "program": "dft", "energy_above_hull_meV_per_atom": 101, "magnetic_order": "none"}, "notes_on_the_results": {"notes": ["By Löwdin's projections, Cu1's d orbitals hold 9.66 electrons, and dxy + dx²−y² − (dxz + dyz)/2 − dz² is +0.15, with z along the axis of Vzz; Cu2's d orbitals hold 9.73 electrons, and dxy + dx²−y² − (dxz + dyz)/2 − dz² is +0.08, with z along the axis of Vzz. These counts move charge from anions to cations, so they compare only between sites with like neighbours, and to about 0.03 electron. A positive imbalance makes Vzz more positive, but uneven p orbitals, which aren't counted, often outweigh it.", "At Se and F, a coarser mesh of k-points may change the gradient by up to a quarter, or by 0.04 × 10²¹ V/m² where it is small.", "Where the asymmetry is near 1, Vzz's sign and axis say little."]}, "run_times": {"this_property": ["r²SCAN single point with electric field gradients, 2 runs (8 atoms): 22 s (1,750 k-points) and 40 s (3,360 k-points) on 16 vCPUs (AMD EPYC).", "r²SCAN single point (8 atoms, 800 k-points): 19 s on 16 vCPUs (AMD EPYC).", "Together these used 22 vCPU-minutes."]}}